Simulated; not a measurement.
{"stack_from_the_bottom_up": "NiAl(110) | about 3 O atoms per nm² | NiAl(110)", "subject": "The electrical resistance and the adhesion of a join that holds foreign atoms, such as an etch, a precursor or the air leaves, as at the floor of a via in a chip's wiring.", "series": ["Conductors on both sides of about 3 O atoms per nm² (what changes is the conductor)", "NiAl(110) | about 3 O atoms per nm² | another conductor (what changes is that conductor, and with it the match of the lattices)", "O between two crystals of NiAl(110) (what changes is its amount)", "About 3 foreign atoms per nm² between two crystals of NiAl(110) (what changes is their element)"], "method": {"structure": "Plane-wave PAW r²SCAN in our DFT code, at 0 K, with a smooth cutoff centred on 540 eV and no spin–orbit coupling. The slab has 100 atoms and 58 Å², with vacuum beyond it and a dipole correction. Its crystals share one plane lattice, at which each bulk was relaxed along the normal. Each lead's outer planes keep that bulk's spacing, and the upper ones move as one block. The rest was relaxed with 12 k-points in the plane and 0.2 eV of Gaussian smearing, without spin.", "search": "The learned potentials PET-MAD-XS and PET-MAD proposed forms, in 1,125 relaxations and short anneals. Those varied each crystal's translation and twin, the foreign atoms' places, those of a compound's unlike atoms, and the number of each lead's atoms at its face (by whole formula units), which come from or go to its bulk. 2 of 4 independent searches ended within 0.01 J/m² of PET-MAD's lowest. r²SCAN relaxed 13 forms, and the lowest that kept both leads' crystals whole is given. The faces, their orientation and the repeat were chosen, and the foreign atoms were kept at the join and from forming a gas's molecules, so their loss wasn't tried.", "resistance": "Landauer transmission at zero bias between two semi-infinite perfect crystals, from plane-wave PAW DFT in our DFT code, in r²SCAN, PBEsol and LAK (the meta-GGA of Lebeda, Aschebrock and Kümmel), all on one structure. The junction's potential comes from a slab of 200 atoms, with about 15 Å or more of each crystal, k-points that span 38 Å or more, a Gaussian smearing of 0.1 eV and no search for lower electronic states. Each crystal's potential comes from a bulk run of its own. The plane waves fade out smoothly around 540 eV in r²SCAN, 510 eV in PBEsol and 570 eV in LAK. The conductance per area, G, is averaged over the electrons' energies at 300 K, with the atoms at rest, and is summed over 86 inequivalent k-points in r²SCAN, on a fixed mesh of 14×12. With G₁ and G₂ the perfect crystals' ballistic conductances, the specific resistance is 1/G − (1/G₁ + 1/G₂)/2, a formula that takes the arriving electrons' directions to be randomised. 1 fΩ m² is 10⁻¹⁵ Ω m².", "adhesion": "The work of separation is the least that was found for a cut at the join, with the foreign atoms free to take any place on either face, so a fast crack may need more. The leads' atoms only relax after each such move, though that can rebuild a face. None comes from or goes to the bulk on parting, so the faces keep any vacancies of the join. The potentials relaxed 692 partings, and r²SCAN their best 6. Those came from two independent searches, whose works differed by 0.03 J/m² (1.1%). They tried other places for the foreign atoms only in cuts that ran among them or within about a plane of the nearest, though then from any depth, and only relaxed the other cuts. Each half keeps the stack's plane lattice, and was shaken and relaxed by r²SCAN, with no other search for reconstructions. The energies are single points with 30 k-points and 0.15 eV of smearing, extrapolated to none, each with a search for lower electronic states, which tries other magnetic orders in r²SCAN only. PBEsol and RPBE use r²SCAN's structures, scaled evenly to their own mean volume of the two leads."}, "checks_and_errors": {"resistance": "This method missed its lab check. On sharp joins of 27 pairs of elemental metals, the main method differed from the resistances measured in cold, mostly sputtered multilayers by a factor of 1.8 on average, with 16 too high, and several off by over threefold. A magnet counted by a quarter of the sum of its two spins' resistances. Without the 4 pairs that mix most in those samples the mean factor was 1.6. Where two pairs' measurements differ by over 75%, it ordered them rightly 83% of the time. Through a layer of h-BN it was many orders of magnitude under the one measurement, whose transferred sheet may not have been in clean contact. We found no usable measurement for a conducting liner, a residue or a compound's join. As a second code, SIESTA with TBtrans repeated 88 of our smaller junctions in PBEsol, on the same structures and by the same formula. Of those, 53 had a liner or residue, and 81 were drawn at random. It gave no result on 2 more. It hadn't finished 2 more. Our DFT code's whole resistance differed from SIESTA's by a median 1.9%, and by at most 17%.", "adhesion": "Works of adhesion missed our lab check, on 12 similar pairs, nearly all with Cu. Clean cells at 0 K differed from the measurements, most of which were made hot, by 99% of their size on average (10 too high).", "our_tests_of_these_stacks": "In 12 stacks, longer leads with refined k-points moved the resistance by under 4%, but by 9% through graphene. In eight, denser k-points moved the work by under 1%. The structure is far less sure. Nearly tied forms have differed twofold in resistance. In ten such joins a repeat of 1.6 to 2 times the area, with nearly the same amount, changed the resistance by a median 11% and by up to 33%. It changed the work by a median 11% and by up to 43%, except that the weakest join's doubled. Those changes include any misses of the searches. In 12 drawn at random, a search of twice the effort from another seed ended over 0.01 J/m² lower twice and higher twice, by up to 0.09 J/m² (about 4% of a typical work). ", "limits": "A join with foreign atoms is in the lowest form that was found with the conductors' faces free to rearrange, and not as a process would leave it. Leads of one conductor are aligned or twinned, so their clean join has no ordinary grain boundary and little or no resistance, whereas two conductors' has its own. The repeat is too small for wide islands. Semilocal functionals can make an oxide or a halide conduct too well."}, "layers_in_r²SCAN": {"lower NiAl": {"crystal": "CsCl type", "surface_cells": 5, "principal_strains_in_the_plane_percent": [0.0, 0.0], "strain_along_the_normal_percent": 0.0}, "O": {"atoms": {"O": 2}, "atoms_per_nm2": 3.4, "range_of_their_heights_A": 0.0}, "upper NiAl": {"crystal": "CsCl type", "surface_cells": 5, "principal_strains_in_the_plane_percent": [0.0, 0.0], "strain_along_the_normal_percent": 0.0, "least_angle_between_its_closest_rows_and_those_of_the_crystal_below_deg": 0}, "the_conductor's_atoms_at_the_join_beyond_two_perfect_faces": -2}, "resistance": {"by_method": {"r²SCAN": {"conductance_per_fOhm_m2": 0.5318, "perfect_crystal's_ballistic_conductance_per_fOhm_m2": 1.03, "percent_of_channels_reflected": 48.2, "change_in_the_resistance_on_every_other_k_point_percent": 1.6}, "PBEsol": {"conductance_per_fOhm_m2": 0.5406, "perfect_crystal's_ballistic_conductance_per_fOhm_m2": 1.03, "percent_of_channels_reflected": 47.6, "change_in_the_resistance_on_every_other_k_point_percent": 2.3}, "LAK": {"conductance_per_fOhm_m2": 0.5231, "perfect_crystal's_ballistic_conductance_per_fOhm_m2": 1.02, "percent_of_channels_reflected": 48.9, "change_in_the_resistance_on_every_other_k_point_percent": 1.5}}, "range_across_methods_as_percent_of_their_mean": 6.1, "what_it_adds_to_a_via_of_10_by_10_nm_in_r²SCAN_ohm": 9.06}, "adhesion": {"the weakest cut": {"work_of_separation_J_m2": {"r²SCAN": 2.88, "PBEsol": 3.02, "RPBE": 2.24}, "O_atoms_on_each_half": {"lower": 0, "upper": 2}, "outer_layers_of_each_relaxed_half_ending_at_its_face": {"lower": "5 Al + 5 Ni / 5 Al + 5 Ni / 5 Al + 5 Ni", "upper": "5 Al + 5 Ni / 4 Al + 4 Ni + 1 O / 1 O"}, "work_functions_of_the_parted_faces_in_r²SCAN_eV": {"lower half": 4.85, "upper half": 4.64}}}, "other_low_forms": [{"r²SCAN_energy_over_the_given_form_J_m2": 0.008, "r²SCAN_specific_resistance_fOhm_m2": 0.665, "spin": "Unlike the given form's, its transmission has moments of up to 0.3 μB."}, {"r²SCAN_energy_over_the_given_form_J_m2": 0.073, "r²SCAN_specific_resistance_fOhm_m2": 0.842}], "with_copper_for_comparison": {"Cu(111) | about 3 O atoms per nm² | Cu(111)": {"specific_resistance_fOhm_m2": {"r²SCAN": 0.345, "PBEsol": 0.337, "LAK": 0.352}, "work_of_separation_J_m2": {"r²SCAN": 2.54, "PBEsol": 2.65, "RPBE": 1.66}}}, "bonds_and_charges_in_r²SCAN": {"O": {"its_atoms": {"O": {"atoms": 2, "mean_bader_charge_e": -1.8}}, "their_neighbours": {"O-O": {"shortest_A": 2.67}, "O-Al": {"shortest_A": 1.89, "within_2.24_A": {"for_each_atom": 4.0, "mean_A": 1.95}}, "O-Ni": {"shortest_A": 1.96, "within_2.35_A": {"for_each_atom": 0.5, "mean_A": 1.96}}}, "the_leads'_atoms_that_it_touches_beyond_that_range": {"Al": {"atoms": 8, "mean_bader_charge_e": 2.0}, "Ni": {"atoms": 1, "mean_bader_charge_e": -1.1}}}, "the leads' deeper relaxed planes": {"lower NiAl": {"Al": {"atoms": 10, "mean_bader_charge_e": 1.94}, "Ni": {"atoms": 10, "mean_bader_charge_e": -1.91}}, "upper NiAl": {"Ni": {"atoms": 10, "mean_bader_charge_e": -1.91}, "Al": {"atoms": 8, "mean_bader_charge_e": 1.94}}}, "net_bader_charge_e_per_nm2": {"O": -6.2}}, "notes": ["From the bottom up, the repeat's layers of atoms around the O are 5 Al + 5 Ni / 5 Al + 5 Ni / 4 Al + 4 Ni + 2 O / 5 Al + 5 Ni / 5 Al + 5 Ni, with 2.0, 2.0, 2.0 and 2.0 Å between their mean heights. The plane there that the fewest bonds between the leads' atoms cross has 89% as many as in the lower crystal, counting a bond as fading from 2.55 to 2.85 Å.", "r²SCAN found moments of up to 0.3 μB in the upper half, counting the slab's far faces. The other methods' single points lost them, so those moments may be an artefact of r²SCAN."], "structure": {"about": "The relaxed slab. Its first 20 atoms and its next 20 are perfect crystal, which the lower and the upper lead continue.", "cell_A": [[7.0148, 0.0, 0.0], [2.3382, 8.267, 0.0], [0.0, 0.0, 32.0]], "atoms_A": [["Al", 7.015, 2.48, 8.525], ["Al", 2.338, 5.787, 8.525], ["Al", 2.338, 0.827, 8.525], ["Al", 4.676, 4.133, 8.525], ["Al", 7.015, 7.44, 8.525], ["Ni", 4.676, 1.653, 8.525], ["Ni", 7.015, 4.96, 8.525], ["Ni", 0.0, 0.0, 8.525], ["Ni", 2.338, 3.307, 8.525], ["Ni", 4.676, 6.614, 8.525], ["Al", 5.846, 0.827, 6.5], ["Al", 1.169, 4.133, 6.5], ["Al", 3.507, 7.44, 6.5], ["Al", 3.507, 2.48, 6.5], ["Al", 5.846, 5.787, 6.5], ["Ni", 3.507, 0.0, 6.5], ["Ni", 5.846, 3.307, 6.5], ["Ni", 8.184, 6.614, 6.5], ["Ni", 1.169, 1.653, 6.5], ["Ni", 3.507, 4.96, 6.5], ["Ni", 3.503, -0.006, 22.652], ["Ni", 5.841, 3.3, 22.652], ["Ni", 8.179, 6.607, 22.652], ["Ni", 1.165, 1.647, 22.652], ["Ni", 3.503, 4.954, 22.652], ["Al", 5.841, 0.82, 22.652], ["Al", 1.165, 4.127, 22.652], ["Al", 3.503, 7.434, 22.652], ["Al", 3.503, 2.474, 22.652], ["Al", 5.841, 5.781, 22.652], ["Ni", 4.672, 1.647, 24.677], ["Ni", 7.01, 4.954, 24.677], ["Ni", -0.005, -0.006, 24.677], ["Ni", 2.334, 3.3, 24.677], ["Ni", 4.672, 6.607, 24.677], ["Al", 7.01, 2.474, 24.677], ["Al", 2.334, 5.781, 24.677], ["Al", 2.334, 0.82, 24.677], ["Al", 4.672, 4.127, 24.677], ["Al", 7.01, 7.434, 24.677], ["Al", 3.513, 7.442, 14.561], ["Al", 3.47, 2.481, 14.649], ["Al", 5.916, 5.817, 14.743], ["Al", 5.827, 0.775, 14.55], ["Al", 1.166, 4.144, 14.674], ["Ni", 8.225, 6.626, 14.498], ["Ni", 1.123, 1.609, 14.52], ["Ni", 3.562, 5.013, 14.532], ["Ni", 3.491, 0.003, 14.556], ["Ni", 5.814, 3.28, 14.548], ["Al", 2.351, 5.783, 12.547], ["Al", 2.342, 0.82, 12.557], ["Al", 4.68, 4.138, 12.558], ["Al", 7.01, 7.441, 12.545], ["Al", 7.002, 2.483, 12.551], ["Ni", 7.007, 4.958, 12.637], ["Ni", -0.002, -0.001, 12.552], ["Ni", 2.326, 3.316, 12.654], ["Ni", 4.711, 6.593, 12.582], ["Ni", 4.662, 1.675, 12.577], ["Al", 1.169, 4.134, 10.571], ["Al", 3.519, 7.436, 10.544], ["Al", 3.492, 2.487, 10.56], ["Al", 5.861, 5.784, 10.55], ["Al", 5.836, 0.831, 10.54], ["Ni", 5.841, 3.309, 10.529], ["Ni", 8.199, 6.619, 10.539], ["Ni", 1.157, 1.646, 10.544], ["Ni", 3.514, 4.963, 10.531], ["Ni", 3.504, 0.003, 10.542], ["Ni", 4.463, 6.526, 16.601], ["Ni", 5.004, 1.541, 16.595], ["Ni", 6.961, 7.353, 16.612], ["Ni", 0.022, 0.077, 16.596], ["Al", 4.609, 4.09, 16.605], ["Al", 7.123, 2.591, 16.605], ["Al", 2.092, 5.823, 16.606], ["Al", 2.407, 0.781, 16.603], ["Ni", 3.561, 5.008, 18.68], ["Ni", 3.476, 0.0, 18.654], ["Ni", 5.812, 3.273, 18.66], ["Ni", 8.222, 6.616, 18.716], ["Ni", 1.12, 1.604, 18.686], ["Al", 5.913, 5.813, 18.465], ["Al", 5.818, 0.765, 18.643], ["Al", 8.179, 4.141, 18.537], ["Al", 3.505, 7.437, 18.637], ["Al", 3.466, 2.477, 18.558], ["Ni", 4.699, 6.588, 20.629], ["Ni", 4.663, 1.669, 20.63], ["Ni", 7.001, 4.951, 20.584], ["Ni", -0.007, -0.007, 20.649], ["Ni", 2.325, 3.308, 20.568], ["Al", 7.002, 7.436, 20.654], ["Al", 7.002, 2.475, 20.652], ["Al", 2.343, 5.777, 20.658], ["Al", 2.338, 0.815, 20.649], ["Al", 4.677, 4.131, 20.645], ["O", 1.184, 4.143, 16.605], ["O", 3.331, 2.558, 16.605]]}, "run_times": ["r²SCAN relaxation of a bulk crystal, in our DFT code (2 atoms): 10 s on 8 vCPUs (AMD EPYC).", "r²SCAN relaxation of the bulk crystals on their common plane lattice, in our DFT code (2 atoms): 14 s on 8 vCPUs (AMD EPYC).", "search for the stack's forms with the learned potentials PET-MAD-XS and PET-MAD, 4 runs (100 atoms): 1,121 to 2,059 s each on 16 vCPUs (AMD EPYC, Intel Xeon).", "r²SCAN relaxation of the stack, in our DFT code, 13 runs (98 to 102 atoms): 11 to 19 s each on one H200.", "r²SCAN single point of a strained bulk crystal, in our DFT code (2 atoms): 20 s on 8 vCPUs (AMD EPYC).", "r²SCAN single point, in our DFT code, 3 runs (100 atoms): 66 to 76 s each on one H200.", "search for the weakest cut with the learned potentials PET-MAD-XS and PET-MAD, 2 runs (100 atoms): 191 to 200 s each on 16 vCPUs (AMD EPYC).", "r²SCAN relaxation of one of the parted halves, in our DFT code, 6 runs (40 to 60 atoms): 43 to 78 s each on 16 vCPUs (AMD EPYC).", "r²SCAN relaxation of one of the parted halves, in our DFT code, 6 runs (40 to 60 atoms): 8 to 12 s each on one H200.", "r²SCAN single point, in our DFT code, 2 runs (50 atoms): 590 to 721 s each on 16 vCPUs (AMD EPYC).", "PBEsol relaxation of a bulk crystal, in our DFT code (2 atoms): 11 s on 8 vCPUs (AMD EPYC).", "PBEsol single point, in our DFT code, 3 runs (50 to 100 atoms): 11 to 20 s each on one H200.", "RPBE relaxation of a bulk crystal, in our DFT code (2 atoms): 12 s on 8 vCPUs (AMD EPYC).", "RPBE single point, in our DFT code, 2 runs (50 atoms): 14 to 16 s each on one H200.", "PBEsol single point, in our DFT code, in which at least one calculation stopped for want of memory: 450 s on 16 vCPUs (AMD EPYC).", "RPBE single point, in our DFT code (100 atoms): 467 s on 16 vCPUs (AMD EPYC).", "r²SCAN transmission in our DFT code, 3 runs (200 atoms): 66 to 167 s each on one H200.", "PBEsol transmission in our DFT code (200 atoms): 59 s on one H200.", "LAK transmission in our DFT code (200 atoms): 86 s on one H200."]}